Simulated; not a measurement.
{"formula": "Pd2RhSn", "space_group": "P4/mmm", "property": "orbital make-up of the electronic states", "method": {"name": "r²SCAN, with Löwdin's projections of the states", "program": "our DFT code", "known_error": "In our tests on 61 crystals, our DFT code and VASP agreed within 0.05 eV on a centre and 1 point on a share nine times in ten, but another choice of orbitals often changes a share by 10 to 60% of itself, and typically moves a centre by 0.1 eV, or by 0.3 for an early metal's d and 0.7 for a metal's p."}, "notes": ["Our DFT code projects the states on free atoms' orbitals, made orthogonal by Löwdin's method, and our own script averages over energy, so counts and shares are approximate.", "A shell's centre is the mean energy of the middle 80% of its filled states, over all its element's atoms, and its marks are the means around their 10% and 90% points. Its count includes its share of the bonds, so a formally empty shell has one too.", "Energies are from the Fermi level, and states are counted down to −12 eV, or −17 for Sn 5s and Sn 5p. A shell may have gaps between its marks, so its centre is a mean and needn't be a level. Weight in a distant band can pull a mark far out, and the centre too.", "Densities of states are of both spins, and are converged to about 5%, except beside narrow peaks and in dips. Those at the Fermi level are averaged over about 0.1 eV, so beside a steep edge they take in its tail.", "The rest of the states lies in shells that aren't named, such as most elements' outer s, or in no orbital, as between the atoms. Most metals' empty p shells aren't projected on, so their neighbours' counts and shares take in part of that weight.", "These states are calculated without spin–orbit coupling, which would split Sn 5p."], "values": {"filled_shells": {"Pd 4d": {"electrons_per_atom": 9.3, "centre_eV": -2.88, "lower_mark_eV": -4.7, "upper_mark_eV": -0.9}, "Rh 4d": {"electrons_per_atom": 8.4, "centre_eV": -2.05, "lower_mark_eV": -4.5, "upper_mark_eV": -0.5}, "Sn 5s": {"electrons_per_atom": 1.4, "centre_eV": -7.75, "lower_mark_eV": -9.5, "upper_mark_eV": -1.0}, "Sn 5p": {"electrons_per_atom": 2.4, "centre_eV": -4.17, "lower_mark_eV": -5.8, "upper_mark_eV": -1.4}}, "states_at_the_fermi_level_per_eV_per_atom": 1.04, "mean_states_per_eV_per_atom_in_ranges_from_the_fermi_level": {"−1.5 to 0 eV": 1.46, "−0.3 to 0 eV": 1.11, "0 to 0.3 eV": 0.69, "0 to 1.5 eV": 0.34}, "shares_at_the_fermi_level_percent": {"Pd 4d": 43, "Rh 4d": 40, "Sn 5p": 5, "Sn 5s": 4, "the rest": 8}, "states_at_the_fermi_level_per_eV_per_atom_of_its_element": {"Pd 4d": 0.9, "Rh 4d": 1.68, "Sn 5s": 0.16, "Sn 5p": 0.19}}, "structure": {"cell": {"a": 3.923, "c": 4.081}, "sites": [["Pd", "2e", 0, 0.5, 0.5], ["Rh", "1a", 0, 0, 0], ["Sn", "1c", 0.5, 0.5, 0]], "relaxed_in": "r²SCAN", "starting_structure": "a calculated one from the Alexandria database"}, "ground_state": {"method": "r²SCAN", "program": "our DFT code", "energy_above_hull_meV_per_atom": 72, "magnetic_order": "none"}, "notes_on_the_results": {"notes": ["Within 1.5 eV of the Fermi level the density of states, per eV and atom and averaged over about 0.1 eV, is highest (2.63) at −1.40 eV. It stays above half of that from −1.63 to −0.83 eV, which reaches beyond those 1.5 eV. Within 1.5 eV of the Fermi level it is lowest (0.092) at +0.60 eV."]}, "run_times": {"this_property": ["Our DFT code, r²SCAN single point with density of states (4 atoms, 9×9×9 k-mesh, 4,624-point k-mesh for the density of states): 21 s on 4 vCPUs (AMD EPYC)."]}}